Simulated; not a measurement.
{"formula": "CaF2", "space_group": "P-62m", "property": "Bader charges", "method": {"name": "r²SCAN, with Bader's analysis of the density", "program": "our DFT code", "known_error": "In our tests on over 100 crystals, our DFT code's and VASP's mean charges of an element differed by 0.01 e in the median, and by about 0.3 e at most, in perchlorates, where our DFT code's match a calculation with all the electrons."}, "notes": ["A Bader charge is not an oxidation state: in a salt it's usually smaller, and in an alloy it also counts how the atoms share the space.", "Our own script averages the atoms' charges, and gives any maximum of the density on a bond between two like atoms of a non-metal or metalloid to those atoms.", "The remaining notes are on the crystal's structure and ground state.", "The gap of a halide in r²SCAN is typically 25 to 35% too narrow, by our tests."], "values": {"mean_charges_e": {"Ca": 1.69, "F": -0.84}, "mean_basin_volumes_Å3": {"Ca": 11.0, "F": 12.7}}, "structure": {"cell": {"a": 6.007, "c": 3.489}, "sites": [["Ca", "1a", 0, 0, 0], ["Ca", "2d", "1/3", "2/3", 0.5], ["F", "3f", 0.4107, 0, 0], ["F", "3g", 0.7422, 0, 0.5]], "relaxed_in": "r²SCAN", "starting_structure": "a calculated one from the Open Quantum Materials Database"}, "ground_state": {"method": "r²SCAN", "program": "our DFT code", "energy_above_hull_meV_per_atom": 45, "magnetic_order": "none"}, "notes_on_the_results": {"notes": ["The remaining notes are on the crystal's structure and ground state.", "The crystal lies 45 meV per atom above another structure of this formula, a measured one (COD 2300449) in space group Fm-3m."]}, "run_times": {"this_property": ["Our DFT code, r²SCAN single point with Bader charges (9 atoms, 396 k-points): 10 s on 4 vCPUs (AMD EPYC)."]}}